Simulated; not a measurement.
{"formula": "ZrV2O7", "space_group": "Pa-3", "property": "core-level shift in X-ray photoemission", "of": {"line": "O 1s", "reference": "IrO₂, in space group 136"}, "method": {"name": "r²SCAN without spin–orbit coupling, with a core electron taken out of one atom in a supercell of 40 atoms, and the valence electrons relaxed (ΔSCF). Our own script subtracts the reference crystal's result", "program": "VASP 6.6.1, with our DFT code and pydefect 0.10.1 for a charged supercell's images", "known_error": "In our tests on 16 lines of oxides with a gap, 11 shifts were 0.4 to 1.5 eV above the measured ones, by 1.1 on average, and the others, which were Ti's and those of the narrow-gap Bi₂O₂Se, were up to 0.8 below them."}, "notes": ["The hole leaves the supercell charged. The screening part includes a correction of +0.59 eV for its periodic images, with the electrons' permittivity of 3.9 that our DFT code gives in r²SCAN.", "Counted from the valence band's top, as the known error's measurements of such crystals are too, a shift tells as much of that top as of the atom's charge. Counted from the Fermi level, as most spectra are, the line would lie higher by up to that top's real distance from the conduction band. The top is r²SCAN's, whose error differs between kinds of state, so a small shift between two crystals with unlike tops may be the functional's.", "The sites of O are numbered as the structure lists them, and a value without a site is the mean over its atoms.", "A positive shift is a higher binding energy than the reference's. The initial-state part is from the level's depth in the ground state, and the screening part is positive where the hole is screened less well than in the reference. Satellites, vibrations and surfaces are left out.", "The level's depth is from the crystal's own cell, and the screening part from two runs of the supercell with the same settings, with the hole and without. There the hole's atom is a species of its own, and the others may have softer PAW files.", "The reference was calculated at its measured structure.", "The remaining notes are on the crystal's structure and ground state.", "In our tests on thirteen oxides of pentavalent V, the gap in r²SCAN was from 13% narrower than the measured one to 30% wider, and more often wider."], "values": {"binding_energy_from_the_valence_band_top_eV": 527.81, "binding_energy_shift_eV": -2.19, "initial_state_part_eV": -3.5, "screening_part_eV": 1.31, "binding_energy_from_the_valence_band_top_by_site_eV": {"O1": 528.2, "O2": 527.75}, "binding_energy_shift_by_site_eV": {"O1": -1.8, "O2": -2.25}, "initial_state_part_by_site_eV": {"O1": -3.14, "O2": -3.57}, "screening_part_by_site_eV": {"O1": 1.33, "O2": 1.31}, "counted_from": "the valence band's top", "reference_counted_from": "the Fermi level"}, "structure": {"cell": {"a": 8.914}, "sites": [["Zr", "4a", 0, 0, 0], ["V", "8c", 0.3858, 0.3858, 0.3858], ["O", "4b", 0.5, 0.5, 0.5], ["O", "24d", 0.0635, 0.7051, 0.4082]], "relaxed_in": "r²SCAN", "starting_structure": "a calculated one from the Materials Project"}, "ground_state": {"method": "r²SCAN", "program": "our DFT code", "energy_above_hull_meV_per_atom": 0, "magnetic_order": "none"}, "run_times": {"this_property": ["Our DFT code, r²SCAN DFPT permittivity and Born charges with their ground state (40 atoms, 32 k-points): 4.4 min on 16 vCPUs (Intel Xeon).", "pydefect, image-charge correction: 2 s on 4 vCPUs (Intel Xeon).", "Its runs, timed or not, include those on its reference."]}}